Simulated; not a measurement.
{"material": "amorphous SiO₂/largely crystalline HfO₂ with an oxide layer of 75% Nb and 25% Be", "family": "dipole layers between amorphous silica and largely crystalline hafnia", "design": {"dopant": "Nb", "codopant": "Be", "share": 25}, "added_cations_1e14_per_cm2": {"Be": 1.81, "Nb": 5.44}, "method": "Learned potentials made this structure. NEP89 quenched the two films, and PET-MAD relaxed them, and then, with every mass set to 25 u, melted the middle of the stack at 5000 K, held it at 3200 K for 4.5 ps, cooled it to 1400 K in 9 ps and then to 100 K, and relaxed it. r²SCAN at 500 eV (PAW, Γ point, dipole correction) then relaxed it for up to 12 steps, towards 0.12 eV/Å. Atoms tagged 0 stayed where the potentials put them, and those tagged 2 moved as one body. The undoped stacks' and crystalline oxides' values were calculated beforehand in the DFT code, with the same PAW files. A threshold shift is the vacuum step of a blank, which is the same stack with a layer of HfO₂, less this stack's.", "check_against_measurements": "This method missed its check: for six elements, differences between mean shifts were 0.32 V off, where 0.25 was allowed and predicting no change gives 0.44. That supports a large change's direction, and not its size. The other quantities are unchecked. No measured shift was compared for Be. No measured shift was compared for Nb.", "limits": "There is no silicon channel, gate metal or fixed charge, and the layer was put at the interface by hand. The potentials have no explicit long-range electrostatics. PET-MAD's energies favour large dipoles more than r²SCAN's do, so it probably exaggerates differences between layers. The slab's free faces can set its gap. The melt's height is fixed by an assumed volume for each oxide, which the added thickness mostly repeats.", "note": "This is one small glass. Its step scatters from glass to glass by 0.6 to 1.2 V, depending on the layer, so only the mean of many is a prediction. A state's shares are as the DFT code divides it among the atoms, and another division would give other shares.", "zero_of_the_shifts": "The blank only adds HfO₂ to HfO₂, which should shift nothing, yet its vacuum step lies 0.26 ± 0.05 V from that of the stack with no layer, for an unknown cause. So the zero of these shifts is unsure by about that much, and those from the blank were mostly more negative than the measured ones. This layer's mean shift is negative from the blank and positive from the stack with no layer, so the calculation doesn't show which way it moves a threshold.", "threshold_shift_of_all_cells_V": {"mean": -0.161, "standard_error": 0.064, "cells": 128, "mean_from_the_stack_with_no_layer": 0.104}, "r2SCAN": {"vacuum_step_hafnia_less_silica_eV": -1.63, "slab_gap_eV": 3.394, "highest_filled_state_shares": {"Si": 0.0, "O": 0.95, "Hf": 0.04, "Nb": 0.01, "Be": 0.0}, "lowest_empty_state_shares": {"Si": 0.0, "O": 0.29, "Hf": 0.05, "Nb": 0.66, "Be": 0.0}, "threshold_shift_V": -0.211, "largest_force_left_eV_per_angstrom": 0.112, "dopants": {"Be": {"effective_coordination_number": 3.17, "oxygen_bond_angstrom": 1.581, "share_of_its_oxygens_on_Si": 0.57, "share_of_its_oxygens_on_Hf": 0.29}, "Nb": {"effective_coordination_number": 4.9, "oxygen_bond_angstrom": 1.949, "share_of_its_oxygens_on_Si": 0.21, "share_of_its_oxygens_on_Hf": 0.76}}, "Si_O_Si_bridges": 42, "oxygens_on_one_Si": 12, "O_O_bonds": 0}, "structure_from_the_learned_potentials": {"cell_angstrom": [10.5, 10.5, 29.0], "elements": "Si O O O O Si Si O O O Si O Si O O Si Si O Si Si O O O O O O O Si O O Si O O O O O O O Si O Si Si O O Si O Si O O O O Si O O O O Si O O O Si O O Si O O Si O O Si Si Si O O O O Hf O O Hf Hf O O O O O Hf O O O O O Hf O O O Hf O O O O O O Hf O O Hf Hf Hf O O O O O Hf O O Hf Hf Hf O O Hf O O Hf O O O O Hf Hf O O Hf O Hf O Hf Hf O Hf Hf O O Nb Be O Be O O O O O Nb O O O Nb Nb O Nb Nb O O O O O O", "tags": "1111101001001000110101010100110100111100100110101001001000011110010110111121112112111211121211222122111121221212211111122222212121221122221222221111111111111111111111111", "positions_angstrom": [[6.697, 3.597, 11.817], [3.982, 7.353, 12.359], [1.85, 8.435, 11.168], [8.512, 0.419, 14.014], [7.94, 4.414, 12.474], [1.683, 9.349, 5.822], [9.134, 6.898, 9.517], [3.358, 4.165, 8.418], [4.925, 0.256, 5.58], [8.279, 8.155, 10.099], [9.61, 0.079, 6.007], [5.833, 0.377, 8.047], [2.68, 1.905, 11.188], [0.012, 7.313, 8.699], [5.95, 8.423, 5.251], [5.747, 9.278, 8.317], [8.345, 2.734, 9.807], [1.188, 2.394, 10.805], [7.364, 8.308, 6.095], [7.564, 0.472, 15.375], [2.105, 6.207, 7.666], [7.968, 1.807, 16.174], [8.967, 1.576, 5.829], [2.244, 0.344, 15.017], [4.511, 8.769, 7.371], [5.854, 9.084, 9.94], [7.072, 8.589, 7.678], [4.584, 9.181, 5.777], [8.563, 1.578, 10.869], [2.458, 0.408, 11.772], [1.116, 0.447, 8.128], [6.5, 2.093, 12.384], [8.209, 4.13, 6.519], [3.106, 8.949, 5.099], [5.503, 6.975, 14.555], [0.072, 4.205, 12.156], [6.996, 3.586, 10.212], [7.754, 9.929, 11.902], [8.014, 2.541, 6.751], [8.266, 6.064, 8.419], [5.187, 7.861, 13.244], [0.682, 6.831, 7.294], [0.907, 7.991, 6.216], [10.427, 10.036, 12.107], [7.055, 8.7, 10.987], [1.533, 2.036, 8.113], [9.093, 9.796, 12.988], [8.243, 2.182, 8.323], [1.409, 4.884, 9.846], [2.145, 10.183, 7.134], [6.48, 2.259, 6.343], [1.286, 9.933, 11.181], [10.131, 0.107, 7.564], [10.202, 5.732, 6.638], [9.37, 5.705, 18.254], [7.892, 6.78, 5.926], [8.597, 5.654, 6.869], [3.987, 2.076, 7.153], [8.492, 9.428, 5.687], [9.373, 6.132, 10.929], [0.498, 3.812, 10.6], [3.328, 6.518, 10.042], [9.634, 3.721, 9.77], [5.31, 1.259, 6.784], [0.48, 10.253, 5.128], [3.524, 1.932, 9.791], [3.064, 2.584, 8.351], [1.081, 10.359, 9.631], [3.682, 2.72, 19.9], [2.675, 5.5, 8.986], [2.694, 7.09, 11.469], [9.276, 5.245, 12.275], [3.718, 0.144, 20.047], [3.782, 1.133, 16.908], [1.985, 9.332, 22.087], [7.373, 2.836, 20.196], [1.206, 5.15, 13.956], [4.711, 9.324, 13.786], [8.984, 9.332, 22.085], [5.712, 1.921, 19.793], [0.231, 4.15, 18.691], [3.736, 9.006, 23.9], [0.203, 5.458, 20.313], [3.599, 3.593, 16.546], [0.216, 0.182, 20.237], [1.981, 1.36, 21.885], [0.149, 9.409, 18.506], [8.465, 8.307, 18.944], [3.807, 5.5, 20.173], [5.484, 4.081, 22.086], [0.297, 2.769, 20.18], [8.985, 4.084, 22.089], [6.1, 5.868, 16.012], [0.699, 6.333, 15.505], [3.734, 1.313, 23.84], [0.234, 6.565, 23.85], [3.736, 10.445, 22.369], [5.85, 4.063, 15.214], [7.235, 6.564, 23.845], [1.986, 4.084, 22.084], [7.989, 6.474, 15.974], [7.266, 0.238, 20.197], [1.907, 5.402, 18.349], [5.354, 6.83, 19.67], [0.237, 3.754, 23.899], [0.278, 1.562, 16.438], [5.484, 7.86, 23.476], [0.234, 10.447, 22.37], [3.612, 4.166, 18.436], [7.233, 3.754, 23.901], [1.387, 3.333, 14.824], [0.234, 9.008, 23.899], [8.982, 1.36, 21.889], [7.221, 6.039, 20.131], [5.393, 2.383, 16.5], [1.996, 8.229, 18.214], [5.6, 8.649, 18.72], [8.978, 1.703, 19.829], [7.217, 9.815, 18.257], [8.984, 7.86, 23.476], [8.986, 6.612, 21.891], [3.736, 6.564, 23.848], [5.484, 2.609, 23.475], [5.482, 1.359, 21.889], [0.234, 1.314, 23.842], [1.943, 6.815, 19.762], [7.233, 9.005, 23.9], [5.107, 5.998, 17.799], [5.482, 6.607, 21.892], [3.633, 8.003, 19.954], [8.985, 2.609, 23.475], [1.984, 7.861, 23.479], [1.86, 0.097, 18.295], [9.11, 0.366, 18.196], [0.235, 5.199, 22.376], [5.486, 9.331, 22.083], [3.736, 5.198, 22.374], [7.235, 1.313, 23.846], [1.971, 1.534, 19.773], [7.235, 5.196, 22.374], [1.983, 6.612, 21.894], [1.985, 2.609, 23.471], [7.236, 10.447, 22.372], [3.734, 3.755, 23.899], [3.283, 5.078, 14.196], [3.52, 9.387, 18.509], [9.294, 1.777, 17.032], [1.808, 2.859, 18.098], [7.523, 1.11, 11.836], [9.686, 5.896, 13.676], [5.535, 3.389, 18.267], [6.47, 7.82, 12.208], [9.276, 2.917, 18.133], [5.954, 0.749, 15.182], [1.986, 2.072, 16.071], [7.572, 9.616, 16.265], [4.044, 9.155, 16.61], [9.243, 8.456, 13.858], [4.04, 10.426, 15.207], [9.021, 6.7, 19.734], [10.102, 8.506, 16.701], [9.588, 7.316, 15.401], [4.317, 3.702, 13.684], [6.022, 0.93, 18.039], [1.743, 6.146, 12.325], [4.051, 2.068, 14.631], [5.424, 4.458, 12.322], [0.196, 7.917, 19.913], [3.25, 2.937, 12.273]]}, "structure_after_r2SCAN": {"cell_angstrom": [10.5, 10.5, 29.0], "elements": "Si O O O O Si Si O O O Si O Si O O Si Si O Si Si O O O O O O O Si O O Si O O O O O O O Si O Si Si O O Si O Si O O O O Si O O O O Si O O O Si O O Si O O Si O O Si Si Si O O O O Hf O O Hf Hf O O O O O Hf O O O O O Hf O O O Hf O O O O O O Hf O O Hf Hf Hf O O O O O Hf O O Hf Hf Hf O O Hf O O Hf O O O O Hf Hf O O Hf O Hf O Hf Hf O Hf Hf O O Nb Be O Be O O O O O Nb O O O Nb Nb O Nb Nb O O O O O O", "tags": "1111101001001000110101010100110100111100100110101001001000011110010110111121112112111211121211222122111121221212211111122222212121221122221222221111111111111111111111111", "positions_angstrom": [[6.796, 3.626, 11.846], [4.173, 7.318, 12.299], [2.181, 8.536, 11.052], [8.799, 0.578, 13.718], [8.026, 4.458, 12.518], [1.683, 9.349, 5.822], [9.145, 6.908, 9.492], [3.358, 4.165, 8.418], [4.925, 0.256, 5.58], [8.379, 8.239, 9.985], [9.61, 0.079, 6.007], [5.833, 0.377, 8.047], [2.776, 2.011, 11.208], [0.012, 7.313, 8.699], [5.95, 8.423, 5.251], [5.747, 9.278, 8.317], [8.41, 2.745, 9.799], [1.264, 2.442, 10.815], [7.364, 8.308, 6.095], [7.96, 0.612, 15.139], [2.105, 6.207, 7.666], [8.355, 1.967, 15.909], [8.967, 1.576, 5.829], [2.618, 0.31, 14.871], [4.511, 8.769, 7.371], [5.896, 9.098, 9.939], [7.072, 8.589, 7.678], [4.584, 9.181, 5.777], [8.707, 1.625, 10.882], [2.597, 0.5, 11.775], [1.116, 0.447, 8.128], [6.654, 2.125, 12.405], [8.209, 4.13, 6.519], [3.106, 8.949, 5.099], [5.772, 7.02, 14.432], [0.137, 4.268, 12.129], [7.089, 3.616, 10.241], [7.882, 9.931, 11.829], [8.014, 2.541, 6.751], [8.266, 6.064, 8.419], [5.425, 7.842, 13.098], [0.682, 6.831, 7.294], [0.907, 7.991, 6.216], [10.624, 9.982, 11.985], [7.168, 8.734, 10.898], [1.533, 2.036, 8.113], [9.277, 9.803, 12.817], [8.243, 2.182, 8.323], [1.419, 4.943, 9.861], [2.145, 10.183, 7.134], [6.48, 2.259, 6.343], [1.506, 9.976, 11.129], [10.131, 0.107, 7.564], [10.202, 5.732, 6.638], [9.893, 5.973, 17.936], [7.892, 6.78, 5.926], [8.597, 5.654, 6.869], [3.987, 2.076, 7.153], [8.492, 9.428, 5.687], [9.36, 6.172, 10.92], [0.535, 3.832, 10.58], [3.447, 6.479, 9.993], [9.697, 3.735, 9.716], [5.31, 1.259, 6.784], [0.48, 10.253, 5.128], [3.579, 1.98, 9.79], [3.064, 2.584, 8.351], [1.179, 10.387, 9.615], [4.155, 2.97, 19.562], [2.675, 5.5, 8.986], [2.88, 7.133, 11.395], [9.338, 5.308, 12.277], [4.218, 0.395, 19.743], [4.212, 1.21, 16.719], [2.487, 9.586, 21.777], [7.853, 3.078, 19.854], [1.38, 5.216, 13.815], [5.056, 9.368, 13.535], [9.486, 9.586, 21.776], [6.185, 2.152, 19.492], [0.711, 4.38, 18.355], [4.237, 9.26, 23.59], [0.692, 5.692, 19.997], [4.056, 3.73, 16.162], [0.7, 0.436, 19.938], [2.483, 1.614, 21.576], [0.611, 9.618, 18.229], [9.0, 8.573, 18.722], [4.27, 5.715, 19.877], [5.986, 4.334, 21.776], [0.784, 3.031, 19.869], [9.487, 4.338, 21.779], [6.46, 5.903, 15.813], [0.95, 6.39, 15.378], [4.236, 1.567, 23.53], [0.735, 6.819, 23.54], [4.238, 10.699, 22.059], [6.211, 4.131, 14.944], [7.737, 6.818, 23.535], [2.488, 4.338, 21.774], [8.276, 6.626, 15.919], [7.752, 0.485, 19.914], [2.398, 5.604, 18.032], [5.83, 7.03, 19.393], [0.739, 4.008, 23.589], [0.662, 1.603, 16.165], [5.986, 8.114, 23.166], [0.735, 10.701, 22.06], [4.092, 4.387, 18.077], [7.735, 4.008, 23.591], [1.803, 3.386, 14.636], [0.736, 9.262, 23.589], [9.484, 1.614, 21.579], [7.724, 6.263, 19.819], [5.83, 2.452, 16.217], [2.463, 8.456, 17.909], [6.131, 8.805, 18.468], [9.468, 1.955, 19.524], [7.692, 10.008, 18.023], [9.486, 8.114, 23.166], [9.488, 6.865, 21.582], [4.238, 6.818, 23.538], [5.986, 2.862, 23.165], [5.984, 1.613, 21.579], [0.736, 1.568, 23.532], [2.444, 7.037, 19.443], [7.734, 9.259, 23.59], [5.46, 6.133, 17.558], [5.984, 6.861, 21.582], [4.116, 8.237, 19.643], [9.486, 2.863, 23.165], [2.485, 8.115, 23.17], [2.315, 0.319, 18.011], [9.56, 0.598, 17.925], [0.737, 5.453, 22.067], [5.987, 9.584, 21.774], [4.237, 5.452, 22.064], [7.737, 1.567, 23.536], [2.451, 1.77, 19.47], [7.737, 5.45, 22.064], [2.485, 6.865, 21.585], [2.486, 2.863, 23.162], [7.738, 10.701, 22.062], [4.236, 4.009, 23.59], [3.436, 5.332, 14.068], [3.99, 9.625, 18.194], [9.705, 1.915, 16.766], [2.257, 3.036, 17.766], [7.726, 1.166, 11.92], [9.817, 5.976, 13.644], [6.007, 3.571, 17.908], [6.687, 7.738, 12.066], [9.777, 3.133, 17.789], [6.348, 0.813, 14.944], [2.382, 2.08, 15.855], [8.047, 9.778, 16.039], [4.569, 9.265, 16.377], [9.397, 8.521, 13.762], [4.44, 10.505, 14.931], [9.531, 6.93, 19.45], [10.519, 8.674, 16.476], [9.875, 7.425, 15.296], [4.401, 3.852, 13.716], [6.464, 1.092, 17.782], [1.817, 6.285, 12.224], [4.352, 2.035, 14.442], [5.504, 4.494, 12.311], [0.708, 8.146, 19.642], [3.32, 3.079, 12.271]]}, "run_times": ["melt and quench of 2 cells with the learned potential PET-MAD, 64 runs (169 atoms): 3,645 to 6,798 s each on 4 vCPUs (AMD EPYC).", "r²SCAN relaxation, 128 runs (169 atoms): 113 to 1,267 s each on 16 vCPUs (AMD EPYC, Intel Xeon).", "HSE06 single point, 4 runs (169 atoms): 490 to 841 s each on 16 vCPUs (AMD EPYC, Intel Xeon)."]}